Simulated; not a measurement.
{"property": "capture of carriers at a defect's level", "host": "crystalline InGaZnO₄, with Ga and Zn ordered in rows", "formula": "InGaZnO4", "space_group": "P2/m", "defect": "W on a site of In next to an interstitial H", "symbol": "W_In–H_i", "level": "(+3/+2)", "lies_on": "site 1 of In's 2 kinds (6 O at a mean 2.19 Å in the crystal)", "series": ["Capture at the levels of W_In–H_i in crystalline InGaZnO₄, with Ga and Zn ordered in rows", "Capture at the (+3/+2) level of W_In in crystalline InGaZnO₄, with Ga and Zn ordered in rows, alone and with a neighbouring defect", "Capture at the (+3/+2) level of H_i in crystalline InGaZnO₄, with Ga and Zn ordered in rows, alone and with a neighbouring defect"], "method": "Every value is calculated by DFT, and not measured, in our plane-wave PAW DFT code. Each is under its method's name: the screened hybrid HSE06; DD-r²SCAN, which is r²SCAN with a share of 1/ε∞ = 0.247 of unscreened exact exchange; the middle-range hybrid HISS; or plain r²SCAN, whose gap is too narrow. The cell has 168 sites, on r²SCAN's lattice, with one mean-value k-point and smooth cutoffs centred on 510 eV (HSE06 and HISS) and 540 eV (DD-r²SCAN and r²SCAN). Each charge's start came from a search of many sites, shapes and spins in r²SCAN and HSE06, on an earlier build. HSE06 relaxed those starts. To find two states that a downhill path joins, one charge's structure is then given the other charge and relaxed. Each method relaxed both states at those spins, and followed each along the line through the minima, with closed shells kept unpolarised. Lower electronic states were searched for at both minima's structures, and not at the other points. The points take a looser SCF tolerance than the default, which moved a test's energy by under 0.2 meV. Where the carrier leaves its orbital on the defect, the difference of the two curves is extended as a straight line. Levels have Kumagai and Oba's correction (Phys. Rev. B 89, 195205), and count from that method's own band edges. The ions beyond the cell are added, as a second vibration that a point charge displaces, to the relaxation energies, Huang–Rhys factors, light, barriers and cross-sections. Cross-sections follow Alkauskas, Yan and Van de Walle (Phys. Rev. B 90, 075202), on each method's anharmonic curves. All take HSE06's electron–phonon coupling with the bands within 26 meV of the edge, uncorrected for the cell's charge, and a point charge's Sommerfeld factor at HSE06's harmonic mean mass. That analysis is by our own code. There is no spin–orbit coupling, dispersion term, vibrational entropy or narrowing of the gap by vibrations.", "lab_check": {"result": "This kind missed most of the marks that were set before it was compared with measurements. Only its levels passed. The figures are HSE06's, mostly for Si, Ge and GaN, and no gate oxide or silicon nitride was checked.", "levels": "Passed in HSE06 and DD-r²SCAN, and missed in the other two. 55 of 57 were found, and missed by 0.13 eV on average (10% of the gap), and by up to 0.67. DD-r²SCAN's missed by 0.13, HISS's by 0.18 and r²SCAN's by 0.28. Differences within a host missed by 0.14 eV, which is 90% of their mean size, though those over 0.2 eV had the right sign in 93% of pairs. The only three in oxides (Ga₂O₃ and ZnO) were all about 0.4 eV too shallow (34 to 71% of their depth). HSE06's gaps of GaN and AlN are 8% too narrow, and the other hybrids' 5 to 16% too wide. Oxides' gaps may be further off.", "relaxation_energies": "Missed. 20 were too large by 0.17 eV on average (53% of the measured mean), as an offset and not a factor, and the other hybrids' were larger still. In GaN about 0.07 eV of that comes from how the measured ones are defined. Changes within a host were good to 28%, and those over 0.1 eV had the right sign in 96% of pairs. Ten phonon energies were 37% too low, largely as they leave out the ions beyond the cell.", "light": "Missed. All 16 energies were too low, by 0.45 eV on average (17%; DD-r²SCAN's missed by 12% and HISS's by 11%) and by up to 1.3 in ZnO, though changes over 0.2 eV within a host all had the right sign. Ten widths in GaN were within 11% on average, but their order was unreliable.", "cross_sections": "Missed badly. 30 of 44 got a value. The 16 that release under three times their relaxation energy were off by a median factor of 10, and by up to 10⁵. The other 14 were off by a median factor of about 6,000, and by up to 10¹⁰ or more, nearly all too low, as were all 7 at attractive centres.", "barriers": "Missed. The cross-sections' own had a value for only 11, which missed by 0.02 eV on average, or as much as their size. Of the 16 classical barriers on the curves, 8 were under 0.1 eV, and the rest were 0.12 to 2.3 eV. So a high barrier or a small cross-section here doesn't show that the real capture is slow."}, "known_error": "A random sample, of 69 levels of 25 defects, was repeated in HSE06 in a cell about twice as large, at one k-point. In gaps over 2 eV the levels moved by 0.3% of the gap on average, the relaxation energies by 1.5% of their mean and the barriers by 5% of theirs. In narrower gaps those were 1.3%, 7% and 27%, the last mostly in a few cases. Cross-sections typically moved under twofold, but at worst by over 10⁵ (in Ge). By the later, fuller set of those repeats, about one in nine distances between the minima, and one in seven Huang–Rhys factors, moved by 10% or more. Searching 26 crossings in all coordinates changed their barriers by about 20% of their mean, and lowered 5 by over 0.1 eV. In a small cell, VASP's HSE06 repeated 172 sums of the two relaxation energies to 0.3% of their mean in the wider gaps, and to 0.5% in the narrower. In one more it ended in another electronic state, and was 55% higher. A barrier that rests on an extended curve is rough. Searching 61 defects again, with three times the random moves, found a lower state at 7 of their 183 stable charges (4%).", "definitions": "Q is the mass-weighted distance along the straight line from the higher charge's minimum (x = 0) to the lower's (x = 1). A charge's relaxation energy is its energy at the other's structure above its own minimum. Its phonon energy is from the cell's curvature along Q about that minimum, and its Huang–Rhys factor counts the phonons in its relaxation. A barrier on the curves is the least classical energy at which the two states meet, with the carrier at its band's edge. Tunnelling or a crossing off the line can make a real activation energy far lower, and a repulsive centre's field adds to it. Marcus's is (released − λ)²/4λ, for the mean relaxation energy λ, where the two are within twofold. A capture is inverted if it releases more than the final charge's relaxation energy. Light's energies are vertical ones, between the level and that band's edge. They're given where they lie in the gap and both charges keep the carrier on the defect, and don't show that it glows. A width is at half height, for a Gaussian. It takes one vibration along the line for all those in the cell, and so is narrower than they would give wherever soft and stiff ones both take part. A cross-section is for direct capture by many phonons alone, into one final structure, and is the coefficient over √(3kT/m), with the density-of-states mass. It leaves out capture through excited or hydrogen-like states, other vibrations, Auger capture and light, so a real one can be far larger. The carrier is taken to be in its band, though many oxides trap holes by themselves. A host's atom between the sites, with an empty site beside it, has sometimes just swung aside by about 1 Å, with its bonds whole. A small v is a vacancy.", "band_gap_eV": {"HSE06": 3.02, "DD-r²SCAN": 4.08, "HISS": 4.04, "r²SCAN": 1.79}, "level_above_valence_band_eV": {"HSE06": 2.44, "DD-r²SCAN": 2.83, "HISS": 2.84, "r²SCAN": 1.57}, "distance_between_the_minima_u½Å": {"HSE06": 1.92, "DD-r²SCAN": 1.93, "HISS": 1.96, "r²SCAN": 1.82}, "longest_move_of_an_atom_Å": {"HSE06": 0.09, "DD-r²SCAN": 0.09, "HISS": 0.09, "r²SCAN": 0.09}, "part_of_each_relaxation_energy_from_ions_beyond_the_cell_eV": 0.26, "states": [{"charge": 3, "net_spin_μB": 1, "structure_in_HSE06": "One W lies 0.59 Å from a 6-fold site of In, with 7 O at 1.95 to 2.17 Å and 1 H at 2.47 Å. One H lies between the sites, with 1 O at 1.00 Å. Those two atoms are 2.48 Å apart. Of the host's other atoms, these have drawn apart: Ga–O from 1.94 to 2.80 Å.", "relaxation_energy_eV": {"HSE06": 0.91, "DD-r²SCAN": 0.97, "HISS": 1.01, "r²SCAN": 0.81}, "phonon_energy_meV": {"HSE06": 40, "DD-r²SCAN": 41, "HISS": 42, "r²SCAN": 38}, "Huang_Rhys_factor": {"HSE06": 20.0, "DD-r²SCAN": 21.0, "HISS": 22.0, "r²SCAN": 18.0}}, {"charge": 2, "net_spin_μB": 2, "structure_in_HSE06": "One W lies 0.53 Å from a 6-fold site of In, with 7 O at 2.07 to 2.16 Å and 1 H at 2.42 Å. One H lies between the sites, with 1 O at 1.00 Å. Those two atoms are 2.42 Å apart. Of the host's other atoms, these have drawn apart: Ga–O from 1.94 to 2.78 Å.", "relaxation_is_a_rough_one_from_an_extended_curve_in": "HSE06 and r²SCAN", "relaxation_energy_eV": {"HSE06": 0.88, "DD-r²SCAN": 0.97, "HISS": 1.01, "r²SCAN": 0.67}, "phonon_energy_meV": {"HSE06": 38, "DD-r²SCAN": 39, "HISS": 40, "r²SCAN": 35}, "Huang_Rhys_factor": {"HSE06": 20.0, "DD-r²SCAN": 22.0, "HISS": 23.0, "r²SCAN": 15.0}}], "electron_capture": {"reaction": "W_In–H_i(+3) + e⁻ → W_In–H_i(+2)", "centre": "attractive", "energy_released_eV": {"HSE06": 0.58, "DD-r²SCAN": 1.25, "HISS": 1.21, "r²SCAN": 0.22}, "barrier_rests_on_an_extended_curve_in": "HSE06, DD-r²SCAN, HISS and r²SCAN", "barrier_on_the_curves_eV": {"HSE06": 0.03, "DD-r²SCAN": 0.02, "HISS": 0.01, "r²SCAN": 0.08}, "Marcus's_barrier_eV": {"HSE06": 0.03, "DD-r²SCAN": 0.02, "HISS": 0.01, "r²SCAN": 0.09}, "emitted_light_eV": {"DD-r²SCAN": 0.28, "HISS": 0.19}, "absorbed_light_that_frees_the_carrier_eV": {"HSE06": 1.49, "DD-r²SCAN": 2.22, "HISS": 2.22, "r²SCAN": 1.03}, "doubts_on_the_cross_section": "The coupling along the line is very weak, as it is where symmetry forbids it, so other vibrations, or a band just past the edge, may carry the capture. An attractive centre often captures much faster through its hydrogen-like states.", "direct_multiphonon_cross_section_at_300_K_cm²": {"HSE06": 2.4e-16, "DD-r²SCAN": 4.5e-16, "HISS": 6e-16, "r²SCAN": 3.4e-17}, "its_range_among_the_hybrids_in_decades": 0.4, "in_HSE06": {"coupling_eV_per_u½Å": 0.0027, "coupling_taken_at": "W_In–H_i(+2)", "Sommerfeld_factor_at_300_K": 21.0, "coefficient_at_300_K_cm³_per_s": 5.7e-09, "cross_section_cm²": {"150 K": 4.5e-16, "450 K": 1.7e-16}, "its_activation_energy_near_300_K_eV": -0.02}}, "hole_capture": {"reaction": "W_In–H_i(+2) + h⁺ → W_In–H_i(+3)", "centre": "repulsive", "energy_released_eV": {"HSE06": 2.44, "DD-r²SCAN": 2.83, "HISS": 2.84, "r²SCAN": 1.57}, "barrier_rests_on_an_extended_curve_in": "DD-r²SCAN and HISS", "Marcus's_barrier_eV": {"HSE06": 0.67, "DD-r²SCAN": 0.89, "HISS": 0.82, "r²SCAN": 0.23}, "emitted_light_eV": {"HSE06": 1.53, "DD-r²SCAN": 1.86, "HISS": 1.82, "r²SCAN": 0.76}, "its_width_at_0_K_eV": {"HSE06": 0.48, "DD-r²SCAN": 0.5, "HISS": 0.51, "r²SCAN": 0.46}, "absorbed_light_that_frees_the_carrier_eV": {"DD-r²SCAN": 3.8, "HISS": 3.85}, "doubts_on_the_cross_section": "A point charge overstates the repulsion of so heavy or weakly screened a carrier.", "direct_multiphonon_cross_section_at_300_K_cm²": {"HSE06": "under 1e-24", "DD-r²SCAN": "under 1e-24", "HISS": "under 1e-24", "r²SCAN": 2.4e-24}, "in_HSE06": {"coupling_eV_per_u½Å": 0.0097, "coupling_taken_at": "W_In–H_i(+2)", "Sommerfeld_factor_at_300_K": 1.3e-06}}, "agreement_between_methods": {"the_level_lies": {"in the gap's upper half": "HSE06, DD-r²SCAN, HISS and r²SCAN"}, "the_lower_barrier_on_the_curves_is": {"the electron's": "HSE06, DD-r²SCAN, HISS and r²SCAN"}, "the_electron's_capture_is": {"not inverted": "HSE06 and r²SCAN", "inverted": "DD-r²SCAN and HISS"}, "the_hole's_capture_is": {"inverted": "HSE06, DD-r²SCAN, HISS and r²SCAN"}, "range_of_λ_among_the_hybrids_as_percent_of_its_mean": 12}, "atoms_in_HSE06": {"orbital_that_takes_the_carrier": "By Löwdin's projections at x = 0.5 and one k-point, which can make like atoms differ, it has 70% on W1 (mostly d), and 1% on the half of the atoms that is furthest from the defect.", "bonds_and_near_distances_that_change_most_Å_from_+3_to_+2": ["O3–W1 1.953 → 2.074", "O3–In2 2.263 → 2.185", "O4–W1 2.003 → 2.081", "O5–W1 2.006 → 2.082", "O3–In1 2.259 → 2.184", "Zn2–O6 2.130 → 2.059"], "columns": "atom | place at x = 0, in Å from the defect's middle | move to x = 1, in Å | moments at x = 0 and 1, in μB | Bader charges likewise", "nearest_atoms": ["W1 | 0.51 0.29 1.09 | -0.04 -0.02 -0.06 | 0.77 1.56 | 2.88 2.49", "H1 | -0.51 -0.29 -1.09 | -0.03 -0.02 0.00 | 0.00 0.00 | 0.63 0.62", "O1 | -0.97 -0.56 -0.25 | -0.05 -0.03 -0.01 | 0.01 0.02 | -1.31 -1.31", "O2 | 0.16 0.10 -2.51 | 0.01 0.00 0.01 | 0.00 0.00 | -1.33 -1.33", "O3 | 2.12 1.23 1.68 | 0.06 0.04 -0.03 | 0.02 0.04 | -1.27 -1.31", "O4 | -1.23 1.18 1.56 | -0.08 0.03 0.02 | 0.03 0.04 | -1.26 -1.28", "O5 | 0.41 -1.65 1.56 | -0.01 -0.08 0.02 | 0.03 0.04 | -1.26 -1.28", "O6 | 0.43 1.88 -0.23 | 0.01 0.07 -0.02 | 0.01 0.03 | -1.27 -1.30", "O7 | 1.84 -0.57 -0.23 | 0.07 -0.03 -0.02 | 0.01 0.03 | -1.27 -1.30", "O8 | 0.50 0.28 3.19 | -0.02 -0.01 0.00 | 0.01 0.02 | -1.29 -1.30", "Ga1 | -1.36 -0.77 -3.00 | 0.01 0.00 0.00 | 0.00 0.00 | 1.96 1.96", "Zn1 | 1.94 -0.70 -2.34 | 0.01 -0.01 0.04 | 0.00 0.00 | 1.37 1.36", "Zn2 | 0.35 2.04 -2.36 | 0.00 0.01 0.04 | 0.00 0.00 | 1.37 1.36", "In1 | 3.76 0.24 0.48 | -0.01 0.01 0.03 | 0.01 0.02 | 1.99 1.99", "In2 | 2.08 3.14 0.47 | 0.00 -0.02 0.04 | 0.01 0.02 | 1.99 1.99"]}, "curves_in_HSE06": {"columns": "x | Q in u½Å | the cell's energy in eV above its own minimum, of W_In–H_i(+3) | of W_In–H_i(+2). Brackets mark a point that the curve leaves out, as one charge's electrons are changing their state there or before it, and a dash one that wasn't obtained.", "points": ["-1.84 | -3.54 | 2.239 | –", "-1.37 | -2.63 | 1.410 | –", "-0.92 | -1.76 | 0.611 | –", "-0.46 | -0.88 | 0.147 | (0.786)", "0.00 | 0.00 | 0.000 | (0.577)", "0.25 | 0.48 | 0.042 | 0.351", "0.50 | 0.96 | 0.167 | 0.157", "0.75 | 1.44 | 0.371 | 0.039", "1.00 | 1.92 | 0.650 | 0.000", "1.47 | 2.82 | 1.371 | 0.138", "1.99 | 3.81 | 2.433 | 0.594", "2.52 | 4.85 | (3.810) | 1.393", "3.10 | 5.95 | – | 2.592"]}, "host_crystal": {"primitive_cell_Å": ["6.6346 0.0248 0.0275", "-1.6479 2.8543 0.0000", "1.6985 0.9806 8.6074"], "supercell_matrix": [[-2, -3, 1], [0, 3, -1], [-1, -3, -1]], "nearest_image_Å": 13.2, "means_over_directions_in_r²SCAN": {"optical_permittivity": 4.05, "static_permittivity": 11.9, "mean_longitudinal_optical_phonon_meV": 70}, "masses_of_one_band_and_valley_in_HSE06": {"electron": {"density_of_states": 0.25, "harmonic_mean": 0.25}, "hole": {"density_of_states": 2.1, "harmonic_mean": 1.7}}}, "notes_on_the_results": {"notes_with_values_in_HSE06_unless_they_name_another_method": ["In the search for starts this pair at +3 and +2 lay above its separated parts at every Fermi level, so there it isn't bound, and would last only while they can't move."]}, "run_times": ["HSE06 relaxation and search for lower electronic states in our DFT code, 3 runs (169 atoms): 29 to 40 s each on one H200.", "HSE06 in our DFT code: both charges' relaxations, the points of both curves, and the searches for lower electronic states (169 atoms): 260 s on one H200.", "HSE06 relaxation of the perfect supercell, and band edges in the primitive cell, in our DFT code (168 atoms): 20 s on one H200.", "HSE06 electron–phonon couplings with the band edges in our DFT code (169 atoms): 183 s on one H200.", "DD-r²SCAN in our DFT code: both charges' relaxations, the points of both curves, and the searches for lower electronic states (169 atoms): 371 s on one H200.", "DD-r²SCAN relaxation of the perfect supercell, and band edges in the primitive cell, in our DFT code (168 atoms): 27 s on one H200.", "HISS in our DFT code: both charges' relaxations, the points of both curves, and the searches for lower electronic states (169 atoms): 400 s on one H200.", "HISS relaxation of the perfect supercell, and band edges in the primitive cell, in our DFT code (168 atoms): 41 s on one H200.", "r²SCAN in our DFT code: both charges' relaxations, the points of both curves, and the searches for lower electronic states (169 atoms): 1,208 s on 32 vCPUs (AMD EPYC).", "r²SCAN relaxation of the perfect supercell, and band edges in the primitive cell, in our DFT code (168 atoms): 18 s on 32 vCPUs (AMD EPYC)."]}